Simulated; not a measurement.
{"fragment": "CH3CO", "formula": "C2H3O", "face": "Rh(211)", "about": "Part of a network of reactions for the thermal atomic layer deposition of Rh on itself. The slab was cut from the crystal at rev-vdW-DF2's lattice (a = 3.811 Å), and is 8.4 Å thick, with its lowest 50% of atoms held. It has (111) terraces three atoms wide, between (100) steps. In rev-vdW-DF2's tests of this slab with Cl, CO and an adatom, a finer k-mesh than the energies' moved an energy of adsorption by up to 0.02 eV (1.3%), a wider cell (where the site was the same) by 0.006 eV (0.4%), and more held layers by 0.03 eV (1.7%), where the percentages are of those energies' mean size. The clean slab has no moment in rev-vdW-DF2, but r²SCAN+rVV10 has a magnetic state that is 2 meV an atom lower, which isn't used.", "method": "Plane-wave PAW DFT. rev-vdW-DF2 made the structures and vibrations, from starts that learned potentials proposed, and r²SCAN+rVV10, optB88-vdW and RPBE are single points on those structures. optB88-vdW is close kin to rev-vdW-DF2, so their agreement shows little, and RPBE has no dispersion, so it binds large fragments too weakly. A star marks what is adsorbed. Each fragment is alone in its cell on a clean face, where a film that grows is crowded and rough. Energies are electronic, with no zero-point energy unless they say so. The slab is Rh72, with its lowest 36 atoms held, in a cell of 1.07 nm² by 25 Å, with a dipole correction. Its k-mesh is 2×2 shifted for structures and 3×3 for energies, which are extrapolated from a Gaussian smearing of 0.2 eV. Each energy had a search for lower electronic states. rev-vdW-DF2's also tested for a magnet, and the other methods have spin only where it found one. Free molecules and solids were relaxed in rev-vdW-DF2 too, in cells and meshes of their own, and each method has one cutoff for them and the slab. Atoms count as bonded within 1.22 times the sum of their covalent radii plus 0.1 Å, and hollows of different stacking aren't told apart. Wavenumbers are with the slab held still, so by the reduced mass the stretch of a bond to one of its atoms is too low, by up to about half where that atom is much the lighter.", "search": "The learned potential PET-MAD relaxed 112 starts, which were made by docking it at random sites. It then tried 64 changes to the lowest. Another learned potential relaxed 144 more starts. DFT relaxed 5 of the proposed structures.", "known_errors": ["Against 9 binding energies of H, O and small molecules on Ru, Rh and Ir, derived from measurements, the mean absolute error was 0.33 eV (29% of the mean size) in rev-vdW-DF2, 0.49 (43%) in r²SCAN+rVV10, 0.33 (29%) in optB88-vdW and 0.29 (25%) in RPBE. In rev-vdW-DF2, all of them were too strong. RPBE's error is mostly that of NH₃ and two alkanes, which it binds too weakly or not at all. In rev-vdW-DF2, 7 differences between them of over 0.2 eV (0.61 on average) were 25% off, and 100% had the right sign. So rev-vdW-DF2 missed our pass mark (0.2 eV and 25%, with differences under 50% off and 85% right in sign). Trends between faces are barely tested. No measured case had a halogen, a precursor or a large ligand, or was on Mo or a compound.", "A random 75 early fragments were searched again, about three times as hard and from another seed. In rev-vdW-DF2 that found a state over 0.1 eV lower (3% of a mean formation energy) in 6 of them, by at most 0.8 eV. The larger ones among them had had about 50 to 65 starts on PET-MAD, where later ones have 112."], "first_starts_that_became_something_else_on_PET-MAD": {"CH2CO* + H*": 2}, "formation_energy_eV": {"reaction": "2 CH4(g) + H2O(g) → CH3CO* + 3.5 H2(g)", "rev-vdW-DF2": 1.22, "r²SCAN+rVV10": 1.35, "optB88-vdW": 1.14, "RPBE": 2.0, "range": "0.86 eV, 60% of their mean size (0.21 eV without RPBE)", "signs": "agree"}, "in_rev-vdW-DF2": {"bonded": "C to 1 Rh; O to 1 Rh", "bonds_to_the_slab_Å": {"C5–Rh(s)": [1.94], "O6–Rh(s)": [2.11]}, "own_bonds_Å": {"C1–H2": 1.1, "C1–H3": 1.1, "C1–H4": 1.1, "C1–C5": 1.5, "C5–O6": 1.26}, "bader_charge_e": -0.2, "bader_charges_e": {"C1": 0.01, "H2": 0.05, "H3": 0.04, "H4": 0.04, "C5": 0.7, "O6": -1.04}, "work_function_eV": {"clean": 5.15, "with_it": 4.79}, "d_band_centre_of_the_bonded_atoms_when_clean_eV": -1.6, "largest_move_of_a_slab_atom_Å": 0.07, "wavenumbers_cm-1": "35 57 101 141 221 353 415 598 900 959 1081 1315 1386 1402 1445 2936 3008 3035", "poses_and_their_eV_above_it_on_the_structures_mesh": [["C to 1 Rh; O to 1 Rh", 0.0], ["C to 2 Rh; O to 1 Rh", 0.11], ["C to 2 Rh; O to 2 Rh", 0.21]], "structure_Å": "C1 0.00 0.00 3.01; H2 0.94 0.56 2.89; H3 -0.48 0.30 3.96; H4 0.25 -1.07 3.02; C5 -0.89 0.33 1.84; O6 -1.86 1.11 2.00; Rh(s) -0.55 -0.36 0.07; Rh(s) -2.62 1.35 0.05"}, "run_times": ["a search for a fragment's poses with the learned potential PET-MAD (78 atoms): 461 s on 16 vCPUs (AMD EPYC).", "relaxations with a learned potential, and not DFT (78 atoms): 22 s on one shared H100.", "rev-vdW-DF2 relaxation of a slab, 6 runs (72 to 78 atoms): 34 to 384 s each on 16 vCPUs (AMD EPYC, Intel Xeon).", "rev-vdW-DF2 single point on a slab, with a search for lower electronic states, 3 runs (72 to 78 atoms): 25 to 637 s each on 16 vCPUs (AMD EPYC, Intel Xeon).", "r²SCAN+rVV10 single point on a slab, with a search for lower electronic states, 2 runs (72 to 78 atoms): 122 to 218 s each on 16 vCPUs (AMD EPYC).", "optB88-vdW single point on a slab, with a search for lower electronic states, 2 runs (72 to 78 atoms): 38 to 88 s each on 16 vCPUs (AMD EPYC, Intel Xeon).", "RPBE single point on a slab, with a search for lower electronic states, 2 runs (72 to 78 atoms): 29 to 55 s each on 16 vCPUs (AMD EPYC).", "rev-vdW-DF2 force constants of an adsorbate by finite differences in the DFT code (78 atoms): 608 s on 16 vCPUs (AMD EPYC)."]}